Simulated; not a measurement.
{"formula": "Rb3AuClF", "space_group": "P2_1/m", "property": "orbital make-up of the electronic states", "method": {"name": "r²SCAN+rVV10, with Löwdin's projections of the states", "program": "our DFT code", "known_error": "In our tests on 61 crystals, our DFT code and VASP agreed within 0.05 eV on a centre and 1 point on a share nine times in ten, but another choice of orbitals often changes a share by 10 to 60% of itself, and typically moves a centre by 0.1 eV, or by 0.3 for an early metal's d and 0.7 for a metal's p."}, "notes": ["Our DFT code projects the states on free atoms' orbitals, made orthogonal by Löwdin's method, and our own script averages over energy, so counts and shares are approximate.", "A shell's centre is the mean energy of the middle 80% of its filled states, over all its element's atoms, and its marks are the means around their 10% and 90% points. Its count includes its share of the bonds, so a formally empty shell has one too.", "What a shell has below the lowest energy that is counted, as in the 2s bands of N, O and F, is left out, so its count can be short.", "Energies are from the valence-band top, and states are counted down to −12 eV, or −17 for Rb 4p. A shell may have gaps between its marks, so its centre is a mean and needn't be a level. Weight in a distant band can pull a mark far out, and the centre too.", "The shares of the highest filled and the lowest empty state are means over any states that are degenerate with them. Those within 0.3 eV can differ, since a flatter band nearby can outweigh that state.", "These states are calculated without spin–orbit coupling, which would split Au 5d and Rb 4p.", "The remaining notes are on the crystal's structure and ground state.", "In our tests on compounds of Rh, Ir, Pd, Pt or Au with oxygen or a halogen, the gap in r²SCAN+rVV10 was typically 30 to 50% narrower than HSE06's, which may itself be too wide."], "caution": "Some of these results are doubtful; see the notes after them.", "structure": {"cell": {"a": 7.799, "b": 4.619, "c": 11.014, "beta": 102.8}, "sites": [["Rb", "2e", 0.0459, 0.25, 0.1744], ["Rb", "2e", 0.1968, 0.25, 0.5345], ["Rb", "2e", 0.5632, 0.25, 0.1872], ["Au", "2e", 0.6507, 0.25, 0.6607], ["Cl", "2e", 0.2397, 0.25, 0.9392], ["F", "2e", 0.8779, 0.25, 0.3606]], "relaxed_in": "r²SCAN+rVV10", "starting_structure": "a calculated one from the Alexandria database"}, "values": {"filled_shells": {"Rb 4p": {"electrons_per_atom": 6.0, "centre_eV": -9.69, "lower_mark_eV": -10.0, "upper_mark_eV": -9.4}, "Au 5d": {"electrons_per_atom": 10.0, "centre_eV": -1.11, "lower_mark_eV": -1.2, "upper_mark_eV": -1.0}, "Cl 3p": {"electrons_per_atom": 5.8, "centre_eV": -1.92, "lower_mark_eV": -2.2, "upper_mark_eV": -1.8}, "F 2p": {"electrons_per_atom": 5.9, "centre_eV": -2.29, "lower_mark_eV": -2.4, "upper_mark_eV": -2.0}}, "shares_within_0.3_eV_of_the_valence_band_top_percent": {"Au 5d": 4, "Cl 3p": 2, "F 2p": 1, "the rest": 94}, "shares_within_0.3_eV_of_the_conduction_band_bottom_percent": {"Cl 3p": 1, "F 2p": 1, "the rest": 98}, "shares_of_the_highest_filled_state_percent": {"Au 5d": 3, "Cl 3p": 1, "the rest": 95}, "shares_of_the_lowest_empty_state_percent": {"Cl 3p": 1, "the rest": 98}}, "ground_state": {"method": "r²SCAN+rVV10", "program": "our DFT code", "energy_above_hull_meV_per_atom": 63, "magnetic_order": "none"}, "notes_on_the_results": {"notes": ["The highest energy at which Rb 4p holds most of the states is −9.29 eV, and the next band begins 6.75 eV above that.", "The rest of the states lies in shells that aren't named, such as most elements' outer s, or in no orbital, as between the atoms. At the valence-band top and conduction-band bottom it is so large that the named shells are a poor description. Most metals' empty p shells aren't projected on, so their neighbours' counts and shares take in part of that weight."]}, "run_times": {"this_property": ["Our DFT code, r²SCAN+rVV10 single point with density of states (12 atoms, 72 k-points, 576-point k-mesh for the density of states): 46 s on 16 vCPUs (Intel Xeon)."]}}